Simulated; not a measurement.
{"step": "Si2Cl6* → 2 SiCl3*", "covered_by": "O*, 12 in the cell, or 9.7 a nm²", "face": "tetragonal MoSi₂(112)", "about": "Part of a network of reactions for the thermal atomic layer deposition of MoSi2 on itself. The slab was cut from the crystal at rev-vdW-DF2's lattice (a = 3.215, c = 7.867 Å), and is 8.3 Å thick, with its lowest 57% of atoms held and Si outermost. In rev-vdW-DF2 it had the lowest surface energy of 19 endings of 9 low-index faces that aren't polar, each in its smallest cell, at chemical potentials midway between those of the film's equilibria with its two neighbouring solids. In rev-vdW-DF2's tests of this slab with Cl, CO and an adatom, a finer k-mesh than the energies' moved an energy of adsorption by up to 0.02 eV (1.8%), a wider cell (where the site was the same) by 0.03 eV (2.3%), and more held layers by 0.09 eV (7.4%), where the percentages are of those energies' mean size. Its outer atoms shift off their symmetric places, in patterns that lie within 0.02 eV a cell of one another. The film is taken to be this form of the crystal, though it may grow in another, or be amorphous.", "method": "Plane-wave PAW DFT in our DFT code. rev-vdW-DF2 made the structures and vibrations, from starts that learned potentials proposed, and r²SCAN+rVV10, optB88-vdW and RPBE are single points on those structures. optB88-vdW is close kin to rev-vdW-DF2, so their agreement shows little. RPBE has no dispersion, so it binds large fragments too weakly, to the slab and to each other. A star marks what is adsorbed. Energies are electronic, with no zero-point energy unless they say so. PET-MAD ran with D3 dispersion. The slab is Mo24Si60, with its lowest 48 atoms held, in a cell of 1.24 nm² by 27.5 Å, with a dipole correction. Its k-mesh is 2×2 shifted for structures and 3×3 for energies, which are extrapolated from a Gaussian smearing of 0.2 eV. Each energy had a search for lower electronic states. rev-vdW-DF2's also tested for a magnet, and the other methods have spin only where it found one. In a bond or a structure the slab's atoms are marked (s) and the layer's (l), and z is from the slab's highest atom under the layer alone. Atoms count as bonded within 1.22 times the sum of their covalent radii plus 0.1 Å, and hollows of different stacking aren't told apart. Wavenumbers are with the slab held still, so by the reduced mass the stretch of a bond to one of its atoms is too low, by up to about half where that atom is much the lighter. The layer is held still too, so the stretch of a heavy atom's bond to one of its light atoms can be several times too low. The layer's copies are spectators, and whatever the equation names is added to them. Every structure has that same count, which stay whole on the slab but are arranged anew, and its energy is taken against the layer alone, as its own search arranged it, which needn't be the lowest way. What is added can squeeze the spectators into the rest of a small cell, which can cost more than on a wide face at this coverage. Only a metal atom that is added, bare or in a complex, may bond to spectators, and not if one of its ligands is their like. Any other bond to one counts as another species, and so as another step. Whether such a layer would form, or last at a process's temperature, isn't tested here. Each reactant and product is at its lowest found, in a cell of its own with the whole layer. But Si2Cl6* was sought by landing the free molecule, so a lower form may lie behind a barrier. A path may pass through such a form, and the values still count from the given one.", "the_layer_alone_in_rev-vdW-DF2": {"copies_by_their_bonds": {"O to 2 Si": 7, "O to 1 Mo and 2 Si": 5}, "it_rebuilds_the_face": "It moves atoms of the slab by up to about 1.4 Å."}, "search": "The learned potential PET-MAD began 18 scans and 40 guesses with the bonds half made, tried tops in 128 further arrangements of the spectators, and refined the lowest. DFT tried 1 of its lowest paths, and a lower one may exist. Moves between sites, of the spectators too, are taken to be faster than the step.", "known_errors": ["Against 15 barriers of small molecules on Ru, Rh, Ir and NiAl, derived from measurements (three are those of functionals that match molecular beams, one of them RPBE), the mean absolute error was 0.41 eV (46% of the mean size) in rev-vdW-DF2, 0.50 (55%) in r²SCAN+rVV10, 0.35 (39%) in optB88-vdW and 0.16 (18%) in RPBE. On average rev-vdW-DF2 put the 7 from the gas 0.56 eV (77%) too low, the 5 splittings on the surface 0.29 eV (31%) too low and the 3 recombinations 0.28 eV (22%) too high. In rev-vdW-DF2, 29 differences between them of over 0.2 eV (0.87 on average) were 58% off, and 86% had the right sign. So rev-vdW-DF2 missed our pass mark (0.2 eV and 25%, with differences under 50% off and 85% right in sign). RPBE met it. Trends between faces are barely tested. No measured case had a halogen, a precursor or a large ligand, or was on Mo or a silicide.", "That check is of clean faces. Among spectators only two values were checked, water's binding among O on Ru and CO's barrier to burning among O on Rh (with 0.44 of a layer, against the measured 0.5), and the mean absolute error was 0.18 eV (20% of the mean size) in rev-vdW-DF2, 0.33 (37%) in r²SCAN+rVV10, 0.18 (21%) in optB88-vdW and 0.27 (30%) in RPBE. These are too few for a pass.", "A lower arrangement may exist. A fragment that is no step's reactant has seldom had such a start.", "Of 161 random states and tops on covered faces, a search twice as long from another seed found one lower by over 0.1 eV for 29 (18%), by 1.12 eV at most, and only a higher one for 25. It found one for 1 of the 2 that had none.", "In 14 random cases with no spin in the narrower cells, VASP's r²SCAN+rVV10 gave the saddles' heights over their two ends within 0.008 eV of this program's on average (1.0% of their mean size), and 0.04 eV at worst."], "outcome": "On the lowest proposed path DFT couldn't converge this step's saddle, so the barrier is only an estimate, which may be too high or too low. The top is no stationary point: DFT relaxed it with its reacting coordinates held where PET-MAD's path was highest, and with springs on any other bond within the adsorbate that was about to part. Its distances from the slab were held too, as a first relaxation slid away from that point or was otherwise unsound. ", "in_rev-vdW-DF2": {"apart": {}, "at_the_top": {"bonds_to_the_slab_Å": {"Cl4–Si(s)": [2.47], "Si5–Si(s)": [2.73]}, "own_bonds_Å": {"Cl1–Si2": 2.05, "Si2–Cl3": 2.05, "Si2–Cl4": 2.18, "Si2–Si5": 2.4, "Si5–Cl6": 2.08, "Si5–Cl7": 2.1, "Si5–Cl8": 2.19}, "bader_charge_e": -0.31, "bader_charges_e": {"Cl1": -0.69, "Si2": 1.9, "Cl3": -0.71, "Cl4": -0.69, "Si5": 1.97, "Cl6": -0.71, "Cl7": -0.7, "Cl8": -0.68}, "work_function_eV": {"the_layer_alone": 5.49, "with_it": 6.09}, "wavenumbers_cm-1": "37i 25 33 45 52 65 69 77 107 115 126 141 164 165 193 217 236 277 328 391 469 516 551 559", "to_the_nearest_spectators_Å": ["Cl4–O(l) 2.89", "Cl7–O(l) 3.01", "Cl6–O(l) 3.14"], "structure_Å": "Cl1 0.00 0.00 4.74; Si2 0.93 0.30 2.93; Cl3 2.17 -1.31 2.61; Cl4 -0.86 0.04 1.71; Si5 1.81 2.49 2.58; Cl6 0.02 3.46 2.99; Cl7 3.27 3.97 2.25; Cl8 2.72 1.95 4.50; Si(s) -0.98 -1.02 -0.52; Si(s) 1.90 2.43 -0.15; O(l) -2.73 -0.86 -0.31; O(l) 3.43 5.56 -0.31; O(l) 0.90 5.66 0.92"}}, "notes": ["In rev-vdW-DF2 the reactant's state has a rearranged layer and slab, which by themselves lie 0.55 eV below those against which the top is taken. The path wasn't joined to it, so no energy or rate is taken from that state.", "The clean face's top is no saddle."], "notes_on_the_results": {"doubts": ["The top, with the layer, moves an atom of the slab by about 1.47 Å, so it doesn't simply lie on the face as that was cut."]}, "run_times": ["a search for a fragment's layers with the learned potential PET-MAD (105 atoms): 2,355 s on 16 vCPUs (AMD EPYC).", "anneals by molecular dynamics, and relaxations with a learned potential, and not DFT (96 atoms): 100 s on one shared H100.", "relaxations with a learned potential, and not DFT (96 atoms): 1 s on one shared H100.", "rev-vdW-DF2 relaxation of a slab in our DFT code, 5 runs (96 atoms): 58 to 107 s each on 16 vCPUs (AMD EPYC).", "rev-vdW-DF2 single point on a slab in our DFT code, with a search for lower electronic states, 6 runs (96 to 104 atoms): 21 to 339 s each on 16 vCPUs (AMD EPYC).", "a search for a fragment's poses with the learned potential PET-MAD (92 atoms): 610 s on 16 vCPUs (AMD EPYC).", "a search for a step's saddles with the learned potential PET-MAD, 2 runs (92 to 104 atoms): 3,855 to 4,203 s each on 16 vCPUs (AMD EPYC).", "a search for a fragment's poses among spectators with the learned potential PET-MAD (104 atoms): 536 s on 16 vCPUs (AMD EPYC).", "rev-vdW-DF2 search for a saddle and its ends in our DFT code, with the learned potential PET-MAD choosing the steps (104 atoms): 1,657 s on 16 vCPUs (AMD EPYC).", "r²SCAN+rVV10 single point on a slab in our DFT code, with a search for lower electronic states, 3 runs (96 to 104 atoms): 124 to 169 s each on 16 vCPUs (AMD EPYC).", "optB88-vdW single point on a slab in our DFT code, with a search for lower electronic states, 3 runs (96 to 104 atoms): 43 to 81 s each on 16 vCPUs (AMD EPYC, Intel Xeon).", "RPBE single point on a slab in our DFT code, with a search for lower electronic states, 3 runs (96 to 104 atoms): 58 to 94 s each on 16 vCPUs (Intel Xeon).", "rev-vdW-DF2 relaxation of a held top in our DFT code, with the learned potential PET-MAD choosing the steps (104 atoms): 113 s on 16 vCPUs (AMD EPYC).", "rev-vdW-DF2 force constants of an adsorbate by finite differences in our DFT code, 2 runs (104 atoms): 623 to 779 s each on 16 vCPUs (Intel Xeon)."]}